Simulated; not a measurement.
{"fragment": "H2O2", "formula": "H2O2", "covered_by": "(EtCp)*, 3 in the cell, or 1.9 a nm²", "abbreviations": {"EtCp": "ethylcyclopentadienyl, C7H9"}, "face": "Rh(111)", "about": "Part of a network of reactions for the thermal atomic layer deposition of Rh on itself. The slab was cut from the crystal at rev-vdW-DF2's lattice (a = 3.811 Å), and is 6.6 Å thick, with its lowest 50% of atoms held. In rev-vdW-DF2's tests of this slab with Cl, CO and an adatom, a finer k-mesh than the energies' moved an energy of adsorption by up to 0.01 eV (0.6%), a wider cell (where the site was the same) by 0.04 eV (2.1%), and more held layers by 0.06 eV (3.0%), where the percentages are of those energies' mean size. The clean slab has no moment in rev-vdW-DF2, but r²SCAN+rVV10 has a magnetic state that is 3 meV an atom lower, which isn't used.", "method": "Plane-wave PAW DFT in our DFT code. rev-vdW-DF2 made the structures and vibrations, from starts that learned potentials proposed, and r²SCAN+rVV10, optB88-vdW and RPBE are single points on those structures. optB88-vdW is close kin to rev-vdW-DF2, so their agreement shows little. RPBE has no dispersion, so it binds large fragments too weakly, to the slab and to each other. A star marks what is adsorbed. Energies are electronic, with no zero-point energy unless they say so. PET-MAD ran with D3 dispersion. The slab is Rh100, with its lowest 50 atoms held, in a cell of 1.57 nm² by 25 Å, with a dipole correction. Its k-mesh is 2×2 shifted for structures and 3×3 for energies, which are extrapolated from a Gaussian smearing of 0.2 eV. Each energy had a search for lower electronic states. rev-vdW-DF2's also tested for a magnet, and the other methods have spin only where it found one. In a bond or a structure the slab's atoms are marked (s) and the layer's (l), and z is from the slab's highest atom under the layer alone. Atoms count as bonded within 1.22 times the sum of their covalent radii plus 0.1 Å, and hollows of different stacking aren't told apart. Wavenumbers are with the slab held still, so by the reduced mass the stretch of a bond to one of its atoms is too low, by up to about half where that atom is much the lighter. The layer is held still too, so the stretch of a heavy atom's bond to one of its light atoms can be several times too low. The layer's copies are spectators, and whatever the equation names is added to them. Every structure has that same count, which stay whole on the slab but are arranged anew, and its energy is taken against the layer alone, as its own search arranged it, which needn't be the lowest way. What is added can squeeze the spectators into the rest of a small cell, which can cost more than on a wide face at this coverage. Only a metal atom that is added, bare or in a complex, may bond to spectators, and not if one of its ligands is their like. Any other bond to one counts as another species, and so as another step. Whether such a layer would form, or last at a process's temperature, isn't tested here.", "the_layer_alone_in_rev-vdW-DF2": {"copies_by_their_bonds": {"C to 1 Rh (×5)": 3}}, "known_errors": ["Against 9 binding energies of H, O and small molecules on Ru, Rh and Ir, derived from measurements, the mean absolute error was 0.33 eV (29% of the mean size) in rev-vdW-DF2, 0.49 (43%) in r²SCAN+rVV10, 0.33 (29%) in optB88-vdW and 0.29 (25%) in RPBE. In rev-vdW-DF2, all of them were too strong. RPBE's error is mostly that of NH₃ and two alkanes, which it binds too weakly or not at all. In rev-vdW-DF2, 7 differences between them of over 0.2 eV (0.61 on average) were 25% off, and 100% had the right sign. So rev-vdW-DF2 missed our pass mark (0.2 eV and 25%, with differences under 50% off and 85% right in sign). Trends between faces are barely tested. No measured case had a halogen, a precursor or a large ligand, or was on Mo or a compound.", "That check is of clean faces. Among spectators only two values were checked, water's binding among O on Ru and CO's barrier to burning among O on Rh (with 0.44 of a layer, against the measured 0.5), and the mean absolute error was 0.18 eV (20% of the mean size) in rev-vdW-DF2, 0.33 (37%) in r²SCAN+rVV10, 0.18 (21%) in optB88-vdW and 0.27 (30%) in RPBE. These are too few for a pass.", "A lower arrangement may exist. A fragment that is no step's reactant has seldom had such a start.", "Of 161 random states and tops on covered faces, a search twice as long from another seed found one lower by over 0.1 eV for 29 (18%), by 1.12 eV at most, and only a higher one for 25. It found one for 1 of the 2 that had none.", "In 14 random cases with no spin in the narrower cells, VASP's r²SCAN+rVV10 gave the saddles' heights over their two ends within 0.008 eV of this program's on average (1.0% of their mean size), and 0.04 eV at worst."], "search": "The learned potential PET-MAD relaxed 73 starts, and then 32 changes to the lowest. Some were set aside, as it broke up (1 start). Another learned potential relaxed the lowest again. DFT relaxed 4 of the proposed structures.", "reaction": "H2O2(g) → H2O2*", "its_energy_eV": {"covered": {"rev-vdW-DF2": -0.66, "r²SCAN+rVV10": -0.75, "optB88-vdW": -0.71, "signs": "agree"}, "clean": {"rev-vdW-DF2": -0.63, "r²SCAN+rVV10": -0.79, "optB88-vdW": -0.66, "RPBE": -0.07}}, "rise_from_the_clean_face_eV": {"rev-vdW-DF2": -0.03, "r²SCAN+rVV10": 0.04, "optB88-vdW": -0.06, "signs": "differ"}, "in_rev-vdW-DF2": {"bonded": "O to 1 Rh", "bonded_on_the_clean_face": "O to 1 Rh", "bonds_to_the_slab_Å": {"O3–Rh(s)": [2.28]}, "own_bonds_Å": {"O1–H2": 1.0, "O1–O3": 1.5, "O3–H4": 0.99}, "bader_charge_e": -0.11, "bader_charges_e": {"O1": -0.57, "H2": 0.51, "O3": -0.59, "H4": 0.55}, "work_function_eV": {"the_layer_alone": 3.77, "with_it": 3.95}, "wavenumbers_cm-1": "71 74 120 146 214 404 521 635 1194 1330 3074 3336", "to_the_nearest_spectators_Å": ["O3–H(l) 2.57", "O1–H(l) 2.71", "H4–H(l) 2.74"], "structure_Å": "O1 0.00 0.00 2.74; H2 0.14 -0.57 1.92; O3 -0.12 1.34 2.07; H4 -1.10 1.45 2.01; Rh(s) 0.05 1.25 -0.20; H(l) 2.41 1.00 2.41; H(l) -2.49 -0.96 2.29; H(l) -2.97 3.40 2.49"}, "notes": ["Some of the clean face's values are from a cell of another width."], "doubts": ["Some of these results are doubtful; see the notes after them."], "notes_on_the_results": {"doubts": ["In rev-vdW-DF2 1 of 3 starts of H2O2* on the clean face didn't stay as they were. The lowest of those became 2 OH*, 2.79 eV below the given state, which may be short-lived."]}, "run_times": ["a search for a fragment's layers with the learned potential PET-MAD (196 atoms): 5,414 s on 16 vCPUs (AMD EPYC).", "anneals by molecular dynamics, and relaxations with a learned potential, and not DFT (148 atoms): 151 s on one shared H100.", "relaxations with a learned potential, and not DFT, 2 runs (148 to 152 atoms): 2 to 3 s each on one shared H100.", "rev-vdW-DF2 relaxation of a slab in our DFT code, 8 runs (148 to 152 atoms): 211 to 813 s each on 16 vCPUs (AMD EPYC, Intel Xeon).", "rev-vdW-DF2 single point on a slab in our DFT code, with a search for lower electronic states, 5 runs (148 to 152 atoms): 108 to 1,848 s each on 16 vCPUs (AMD EPYC, Intel Xeon).", "a search for a fragment's poses with the learned potential PET-MAD (104 atoms): 312 s on 16 vCPUs (Intel Xeon).", "a search for a fragment's poses among spectators with the learned potential PET-MAD (152 atoms): 961 s on 16 vCPUs (AMD EPYC).", "r²SCAN+rVV10 single point on a slab in our DFT code, with a search for lower electronic states, 2 runs (148 to 152 atoms): 562 to 951 s each on 16 vCPUs (AMD EPYC, Intel Xeon).", "optB88-vdW single point on a slab in our DFT code, with a search for lower electronic states, 2 runs (148 to 152 atoms): 171 to 185 s each on 16 vCPUs (AMD EPYC, Intel Xeon).", "RPBE single point on a slab in our DFT code, with a search for lower electronic states, 2 runs (148 to 152 atoms): 109 to 149 s each on 16 vCPUs (AMD EPYC).", "rev-vdW-DF2 force constants of an adsorbate by finite differences in our DFT code (152 atoms): 740 s on 16 vCPUs (AMD EPYC)."]}